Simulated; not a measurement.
{"property": "binding of a point defect to a dislocation", "host": "InP", "host_structure": "zinc-blende", "dislocation": "Lomer edge dislocation", "burgers_vector": "1/2⟨110⟩, 4.18 Å long", "line": "⟨110⟩", "glide_plane": "{001}", "core": "P core", "form": "5/7 ring (rings as seen along the line)", "defect": "interstitial H", "definition": "The defect's energy in the perfect crystal less that at its best place found at the core, each over the same cell without it, so that a positive value means attraction. The defect is defined by the atoms added and removed, and may take any shape. The main value has the Fermi level at the middle of each method's own gap, and on each side the charge that HSE06 makes stable there, among those found. The cores' own bands keep their filling.", "cell": "A periodic cell of 560 atoms, 16.7 Å long along the line, has two straight dislocations of opposite sign. Each lies 21 Å from the nearest other, and the cell was strained to cancel its mean stress, except along the line. The two cores are chemically unlike, and can carry opposite charges, which shifts each one's electrostatic potential. One dislocation takes the defect.", "method": "Plane-wave PAW DFT in our DFT code, at 0 K, with no vibrations or spin–orbit coupling. Every run has a cutoff of 330 eV (the middle of its fade, and below the program's default for many elements) and Gaussian smearing of 0.01 eV. r²SCAN relaxed the structures, at its own lattice. The values in HSE06 and a dielectric-dependent r²SCAN hybrid (10.3% exact exchange, which is 1/ε∞ in r²SCAN) are single points on those. Each supercell's energy follows our DFT code's search for lower electronic states, magnetic ones included. The reference is a perfect supercell of 576 atoms with the same length along the line. Forces are under 0.02 eV/Å, at the k-point (¼, ¼, ¼). Charged cells have Kumagai and Oba's correction, with r²SCAN's static permittivity (a mean of 12.7), and the two cells are aligned by the potential at the atoms farthest from the cores. A charge counts only where our own test finds its carriers bound to the defect, and not spread through the cell or along a core. A carrier that only a hybrid's own relaxation would trap is missed.", "search": "At the core the learned potential PET-MAD made 96 relaxations, from unlike hollows and other places and from random leaps. At each charge of the main search another learned potential relaxed 76 starts. DFT relaxed 13 structures: the lowest of those, and at other charges its own lowest and some with a bond opened. The perfect crystal was searched likewise, with 10 in DFT.", "known_errors": "This kind of calculation missed its small check against measurements. In Si, r²SCAN binds neutral O 44% and neutral B 90% more strongly than measured, and neutral Au 53% more weakly, though measurements average over sites. A weaker check of sites, mostly against images of nitride alloys, passed with 9 of 10: in eight cases in GaN, AlN and diamond (four from one experiment) r²SCAN puts the solute on the observed side of the core, as its size alone would, and in GaN it picks the dislocation that gathers more Al, but not the one that gathers more Mg. Binding energies in other hosts, and the charge levels, are unchecked. In 15 repeats, a cell with 1.8 times the atoms changed r²SCAN's binding by 0.025 eV (3%) on average, and by up to 0.08 eV (20%) for a charged dopant in GaAs. In 5, a longer line changed it by 0.016 eV (1%) on average. In 29 random cases, two searches from different seeds, one twice as wide and neither with exchanges of atoms, gave main values within 0.05 eV in 25. For a vacancy and an interstitial in SiC they differed by 0.6 and 0.7 eV (19 and 66%). In 6 cases the energy at some charge differed by over 0.1 eV, so the other charges and the levels are less sure. On 67 bindings in 14 semiconductors, r²SCAN in VASP differed by 0.024 eV (2%) on average, and at most by 0.18 eV (43%), for Cu in InP. That leaves out five in which VASP ended in another spin state, and those in which it gave no value. In 58 tests of r²SCAN, PBEsol and RPBE on small cells, these settings gave forces within 0.5% of those at 600 eV with the default cores.", "doubts": ["A charged defect's binding here includes the electrostatic potential of a charged line, which depends on the distance to the other core, and in a real crystal on its screening.", "Some of these results are doubtful; see the notes after them."], "charge": {"at_the_core": 1, "in_the_perfect_crystal": 1}, "by_place": {"about": "r²SCAN's binding at each unlike place that it relaxed, with the charge +1 there and in the perfect crystal. It leaves out 1 where the defect didn't hold that charge or the other dislocation changed, which may be lower. ", "columns": ["x from the core's middle (Å)", "y", "the clean site's volume (% over the crystal's)", "nearest atoms", "binding (eV)"], "rows": [[-8.4, -0.5, 1.3, "1 P at 1.43 Å"], [4.2, -0.5, 1.4, "1 P at 1.43 Å"], [-1.6, -3.6, 8.5, "1 P at 1.43 Å", 0.2], [6.3, -2.6, 2.5, "1 P at 1.42 Å", 0.07]]}, "structures_in_r²SCAN": {"about": "Of the main states. Atoms are given in Å from the guest, with z along the line, and at the core y normal to {001}. The crystal's nearest neighbours are 2.56 Å apart. An interstitial's clean site is the six nearest atoms of the clean cell. A Löwdin charge depends on its basis, and suits only a comparison of the two places.", "clean_core": {"period_ang": 4.18, "in_8.35_ang_of_line": {"rings_of_3_4_5_or_7_atoms": {"5": 4, "7": 4}, "atoms_without_their_four_usual_neighbours": {"P bonded to 3 In and 1 P": 4}}, "shortest_and_longest_bonds_ang": {"In–P": [2.47, 2.72], "P–P": [2.23, 2.23]}, "least_and_greatest_bond_angle_deg": [92, 129]}, "at_the_core": {"ang_from_the_core's_middle": 8.4, "side": "level with its middle", "clean_site's_Voronoi_volume_percent_over_the_crystal's": 1.3, "electron's_potential_energy_at_the_clean_site_over_the_far_atoms'_eV": -0.11, "nearest_atoms": "1 P at 1.43 Å", "host_atoms_that_moved_over_0.3_bonds": 1, "Lowdin_charge_e": 0.0, "moment_added_to_the_cell_muB": 0.0, "charge_correction_eV": 0.05, "atoms": ["H 0.00 0.00 0.00", "P -1.33 0.52 0.00", "In 2.00 -1.75 0.00", "In -1.46 1.80 -2.21", "In -1.46 1.80 2.21", "In -2.98 -1.40 0.00", "P 3.43 0.28 0.00", "In 2.73 1.67 2.12", "In 2.73 1.67 -2.12", "P 0.62 3.20 2.09", "P 0.62 3.20 -2.09", "P 1.77 -2.90 2.20", "P 1.77 -2.90 -2.20", "P -2.45 -2.79 -2.09", "P -2.45 -2.79 2.09", "P -0.89 0.21 4.17", "P -0.89 0.21 -4.17", "In 1.34 -1.28 4.20", "In 1.34 -1.28 -4.20"]}, "in_the_perfect_crystal": {"nearest_atoms": "1 P at 1.42 Å", "host_atoms_that_moved_over_0.3_bonds": 0, "Lowdin_charge_e": -0.02, "moment_added_to_the_cell_muB": 0.0, "charge_correction_eV": 0.06, "atoms": ["H 0.00 0.00 0.00", "P 0.66 -0.46 -1.17", "In -1.03 0.73 1.73", "In 0.49 -3.02 -0.90", "In 3.02 0.55 -0.90", "In -0.77 0.55 -3.07", "P 0.50 -0.35 3.38", "P -3.23 -0.35 1.24", "P -0.74 3.16 1.24", "P 1.69 -3.75 1.23", "P 4.10 -0.34 1.23", "P -1.95 -3.75 -0.87", "P 2.89 3.09 -0.87", "P -3.16 -0.34 -2.95", "P -0.73 3.09 -2.95", "In 0.46 -2.93 3.31", "In 2.91 0.55 3.31", "In -3.14 -2.93 1.24", "In 1.71 3.94 1.24", "In -4.37 0.55 -0.88", "In -1.97 3.94 -0.89"]}}, "notes_on_the_results": {"doubts": ["So whatever happens over about 5 Å from a core may owe more to the cell than to a lone dislocation."]}, "run_times": ["r²SCAN relaxation of the host alone in the dipole's cell, with a search for lower electronic states, in our DFT code (560 atoms): 52 s on one H200.", "a search of a defect's sites and shapes, with the learned potential PET-MAD, 2 runs (560 to 576 atoms): 262 to 333 s each on 16 vCPUs (Intel Xeon).", "r²SCAN relaxation of the defect in the dipole's cell, with a search for lower electronic states, in our DFT code, 13 runs (561 atoms): 51 to 554 s each on one H100.", "relaxations with a learned potential, and not DFT, 10 runs (561 to 577 atoms): 15 to 21 s each on one shared H100.", "r²SCAN relaxation of the host after the guest has left, in the dipole's cell, with a search for lower electronic states, in our DFT code, 2 runs (560 atoms): 51 to 59 s each on one H100.", "HSE06 single point of the defect in the dipole's cell, with a search for lower electronic states, in our DFT code, 2 runs (561 atoms): 116 to 117 s each on one H100.", "HSE06 single point of the host alone in the dipole's cell, with a search for lower electronic states, in our DFT code (560 atoms): 99 s on one H200.", "r²SCAN relaxation of carriers that the clean core traps, in the dipole's cell, with a search for lower electronic states, in our DFT code, 2 runs (560 atoms): 76 to 107 s each on one H200.", "dielectric-dependent r²SCAN hybrid single point of the defect in the dipole's cell, with a search for lower electronic states, in our DFT code (561 atoms): 148 s on one H100.", "dielectric-dependent r²SCAN hybrid single point of the host alone in the dipole's cell, with a search for lower electronic states, in our DFT code (560 atoms): 132 s on one H200.", "r²SCAN relaxation of the host alone in the perfect supercell, with a search for lower electronic states, in our DFT code (576 atoms): 46 s on one H100.", "r²SCAN relaxation of the defect in the perfect supercell, with a search for lower electronic states, in our DFT code, 3 runs (577 atoms): 55 to 107 s each on one H100.", "r²SCAN relaxation of the defect in the perfect supercell, with a search for lower electronic states, in our DFT code, 7 runs (577 atoms): 47 to 92 s each on one H200.", "HSE06 single point of the defect in the perfect supercell, with a search for lower electronic states, in our DFT code (577 atoms): 110 s on one H200.", "HSE06 single point of the host alone in the perfect supercell, with a search for lower electronic states, in our DFT code (576 atoms): 111 s on one H200.", "HSE06 single point of the defect in the perfect supercell, with a search for lower electronic states, in our DFT code (577 atoms): 122 s on one H100.", "dielectric-dependent r²SCAN hybrid single point of the defect in the perfect supercell, with a search for lower electronic states, in our DFT code (577 atoms): 163 s on one H100.", "dielectric-dependent r²SCAN hybrid single point of the host alone in the perfect supercell, with a search for lower electronic states, in our DFT code (576 atoms): 148 s on one H200."]}